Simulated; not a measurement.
{"formula": "Na2(OH)Cl", "space_group": "P2_1/m", "property": "relaxed structure and formation energy", "method": {"name": "r²SCAN", "program": "dft", "known_error": "On oxides and halides in our tests, it missed measured formation enthalpies by 0.07 eV per atom and volumes by 1% on average. Its competing phases and elements may have used any of our builds. Put on one zero, their energies agreed within 0.13 meV per atom in nine of ten, but about one magnetic run in fifty ended in another state."}, "notes": ["A learned potential took the relaxation's first steps, and DFT finished it. No distortion of lower symmetry was looked for, except any that an order of spins or orbitals brings, so the crystal may be unstable against one.", "The hull is built from a list of measured and predicted phases of these elements, in the same method. Most of those were relaxed by a learned potential and then loosely by DFT, which in a few left the potential's cell as it was.", "The formation energy leaves out zero-point energy, which matters with so much hydrogen.", "A label such as Na1 counts that element's sites, in the structure's order.", "The formation energy is relative to bcc Na, O₂ molecules, H₂ molecules and Cl₂ molecules.", "Our list of phases has no other structure of this formula, so none was compared.", "The gap in r²SCAN is typically 20 to 30% too narrow, by our tests."], "values": {"formation_energy_eV_per_atom": -1.701, "energy_above_hull_meV_per_atom": 2, "cohesive_energy_eV_per_atom": 3.43, "band_gap_eV": 4.69, "gap_is_direct": true, "least_direct_gap_eV": 4.69, "density_g_per_cm3": 2.17, "volume_Å3_per_atom": 15.06, "magnetic_order": "none", "dimensions_of_bonding": 3, "is_polar": false, "nearest_neighbours_Å": {"O–H": 0.96, "Na–O": 2.24, "H–Cl": 2.7}, "neighbours": {"Na1": "3 O (1 at 2.24 and 2 at 2.39 Å) and 2 Cl at 2.82 Å [NaO₃Cl₂ square pyramid]", "Na2": "2 O at 2.40 Å (98° apart) and 4 Cl (2 at 2.80, 1 at 2.87 and 1 at 2.99 Å) [NaO₂Cl₄ octahedron, angles 79 to 98°]", "O": "1 H at 0.96 Å and 5 Na (1 at 2.24, 2 at 2.39 and 2 at 2.40 Å)", "H": "1 O at 0.96 Å, facing 2 Cl at 2.70 Å (O–H···Cl 137°)", "Cl": "2 H at 2.70 Å (bonded to other atoms) and 6 Na at 2.80 to 2.99 Å"}, "shortest_distances_of_other_pairs_Å": {"Na–Na": 3.12}, "lowest_mixture_of_other_formulas": [{"formula": "NaOH", "space_group": "Pbcm", "share_of_atoms": 0.6, "formation_energy_eV_per_atom": -1.439, "structure_is_from": "the Materials Project"}, {"formula": "NaCl", "space_group": "Fm-3m", "share_of_atoms": 0.4, "formation_energy_eV_per_atom": -2.098, "structure_is_from": "the Materials Project"}], "energy_above_that_mixture_meV_per_atom": 2}, "structure": {"cell": {"a": 5.832, "b": 3.634, "c": 7.267, "beta": 102.1}, "sites": [["Na", "2e", 0.189, 0.25, 0.4392], ["Na", "2e", 0.2094, 0.25, 0.8712], ["O", "2e", 0.7977, 0.25, 0.3461], ["H", "2e", 0.6304, 0.25, 0.2997], ["Cl", "2e", 0.7089, 0.25, 0.8291]], "relaxed_in": "r²SCAN", "before_relaxation": {"source": "a calculated one, made by putting other elements into a structure from the Materials Project or the Crystallography Open Database and relaxing it with the learned potential PET-OMat", "space_group": "P2_1/m", "cell": {"a": 6.141, "b": 3.688, "c": 7.314, "beta": 106.96}, "sites": [["Na", "2e", 0.1919, 0.25, 0.4579], ["Na", "2e", 0.1954, 0.25, 0.8857], ["O", "2e", 0.8047, 0.25, 0.3254], ["H", "2e", 0.6387, 0.25, 0.2845], ["Cl", "2e", 0.7045, 0.25, 0.8042]]}}, "notes_on_the_results": {"notes": ["Through its 3 O and 2 Cl, Na1 shares edges with 8 Na, and corners with 6 Na (Na–O/Cl–Na 115 to 179°). Through its 2 O and 4 Cl, Na2 shares edges with 10 Na, and corners with 8 Na (Na–O/Cl–Na 115 to 179°).", "No moments survive from a start with parallel spins.", "The band gap is direct, at Γ."]}, "run_times": {"relaxation_and_ground_state": ["The learned potential PET-MAD, first guess at the structure, which DFT may not use (10 atoms): 15 s on 4 vCPUs (AMD EPYC).", "r²SCAN single point, 2 runs (10 atoms): 10 s (72 k-points, spin-polarised) and 12 s (240 k-points) on 4 vCPUs.", "r²SCAN relaxation (10 atoms, 72 k-points, 9 steps): 19 s on 4 vCPUs (Intel Xeon).", "r²SCAN single point with band energies, 2 runs (10 atoms, 72 k-points): 9 s (bands at 5 k-points) and 19 s (bands at 121 k-points) on 4 vCPUs (Intel Xeon).", "Together these used 5.6 vCPU-minutes."]}}